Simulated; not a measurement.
{"formula": "Mg4Zn3Ga", "space_group": "R-3m", "property": "orbital make-up of the electronic states", "method": {"name": "r²SCAN, with Löwdin's projections of the states", "program": "our DFT code", "known_error": "In our tests on 61 crystals, our DFT code and VASP agreed within 0.05 eV on a centre and 1 point on a share nine times in ten, but another choice of orbitals often changes a share by 10 to 60% of itself, and typically moves a centre by 0.1 eV, or by 0.3 for an early metal's d and 0.7 for a metal's p."}, "notes": ["Our DFT code projects the states on free atoms' orbitals, made orthogonal by Löwdin's method, and our own script averages over energy, so counts and shares are approximate.", "A shell's centre is the mean energy of the middle 80% of its filled states, over all its element's atoms, and its marks are the means around their 10% and 90% points. Its count includes its share of the bonds, so a formally empty shell has one too.", "In our tests against measurement (in arXiv:1505.05245 and arXiv:2007.11150), r²SCAN put the d states of Zn and Cd 1.6 to 3.2 eV too high.", "Energies are from the Fermi level, and states are counted down to −17 eV. A shell may have gaps between its marks, so its centre is a mean and needn't be a level. Weight in a distant band can pull a mark far out, and the centre too.", "Densities of states are of both spins, and are converged to about 5%, except beside narrow peaks and in dips. Those at the Fermi level are averaged over about 0.1 eV, so beside a steep edge they take in its tail."], "caution": "Some of these results are doubtful; see the notes after them.", "values": {"filled_shells": {"Zn 3d": {"electrons_per_atom": 10.0, "centre_eV": -7.72, "lower_mark_eV": -7.9, "upper_mark_eV": -7.5}, "Ga 4s": {"electrons_per_atom": 1.7, "centre_eV": -6.44, "lower_mark_eV": -8.8, "upper_mark_eV": -2.3}, "Ga 4p": {"electrons_per_atom": 3.6, "centre_eV": -2.94, "lower_mark_eV": -6.2, "upper_mark_eV": -0.7}}, "states_at_the_fermi_level_per_eV_per_atom": 0.32, "mean_states_per_eV_per_atom_in_ranges_from_the_fermi_level": {"−1.5 to 0 eV": 0.3, "−0.3 to 0 eV": 0.29, "0 to 0.3 eV": 0.32, "0 to 1.5 eV": 0.3}, "shares_at_the_fermi_level_percent": {"Ga 4p": 19, "Ga 4s": 3, "Zn 3d": 1, "the rest": 78}, "states_at_the_fermi_level_per_eV_per_atom_of_its_element": {"Zn 3d": 0.005, "Ga 4s": 0.067, "Ga 4p": 0.47}}, "structure": {"cell": {"a": 4.647, "c": 22.696}, "sites": [["Mg", "6c", 0, 0, 0.1244], ["Mg", "6c", 0, 0, 0.3745], ["Zn", "3a", 0, 0, 0], ["Zn", "6c", 0, 0, 0.2513], ["Ga", "3b", 0, 0, 0.5]], "relaxed_in": "r²SCAN", "starting_structure": "a calculated one from the Alexandria database"}, "ground_state": {"method": "r²SCAN", "program": "our DFT code", "energy_above_hull_meV_per_atom": 75, "magnetic_order": "none"}, "notes_on_the_results": {"notes": ["Within 1.5 eV of the Fermi level the density of states, per eV and atom and averaged over about 0.1 eV, is highest (0.32) at +0.15 eV. Within 1.5 eV of the Fermi level it is lowest (0.27) at +1.10 eV.", "The rest of the states lies in shells that aren't named, such as most elements' outer s, or in no orbital, as between the atoms. At the Fermi level it is so large that the named shells are a poor description. Most metals' empty p shells aren't projected on, so their neighbours' counts and shares take in part of that weight."]}, "run_times": {"this_property": ["Our DFT code, r²SCAN single point with density of states (8 atoms, 9×9×9 k-mesh, 17×17×17 k-mesh for the density of states): 23 s on 16 vCPUs (AMD EPYC)."]}}